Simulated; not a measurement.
{"series": "A film of a polar (Pca2₁) fluorite-type crystal (001), 8 cation planes thick, at the polar bulk's lattice, between Ru(0001) electrodes", "what_changes": "the film", "about": "These values are gathered from the members' own records, and the series may have further members that aren't given here. A pair of members is compared in the methods that have both. The methods disagree on it if two put it in opposite orders, each by more than any stated margin, and it's otherwise too close to tell if one is within that margin. Signs are counted likewise. A percentage is null where the mean size is within the margin. Agreement between methods doesn't show that they're right.", "quantities": [{"quantity": "the electron barrier at the top electrode, with the polarisation pointing towards it, with HSE06's band edges, in eV", "methods_and_checks": ["Each is a shorted, periodic stack at 0 K, relaxed in r²SCAN+rVV10 in VASP from one domain, with interfaces that the learned potential PET-MAD proposed. The other methods are single points on that structure. The electrodes are strained onto the film, by amounts and in cells that can differ between members. An alloy is one ordered arrangement. A stack with an electrode of pure Fe, Co or Ni has collinear spin, and any other has no spin, even if it's magnetic. A barrier is the distance from the Fermi level to the film's band edge, extrapolated to its outermost cations along the straight line of the electrostatic potential at its middle's atoms, whose slope is the field. In a polar (001) fluorite that line is fitted with a tail from each face, which falls to 31% a plane, so its field is the one that the middle would have without the faces' distortions. The values with HSE06's edges are r²SCAN+rVV10's, moved by HSE06's shift of the edge in the film's bulk, so for one bulk their changes are r²SCAN+rVV10's own. These ideal interfaces miss our marks against measured ones, which are rough, oxidised and full of defects. Our 52 barriers with HSE06's edges are a mean of 0.6 eV (28%) off, counting three that we couldn't calculate as wholly wrong, and their changes between electrodes 0.47 eV (94%), with 71% of signs right. In GaN the Fermi level always came out too near the valence band, by up to 1.2 eV. In our own tests, HSE06 in the whole stack differed from its edges alone by a mean of 0.15 eV, and by up to 0.7 (25%). An electrode twice as thick moved two stacks' barriers by up to 0.07 eV (3%), and Quantum ESPRESSO matched VASP's PBEsol barriers to a mean of 0.01 eV (under 1%). Faces of nearly the same energy can have very different barriers, and the search can miss a lower one. Between HfO₂, Hf₀.₅Zr₀.₅O₂ and ZrO₂ on one electrode, beyond the usual shift between those films, 30% of the barriers differed by over 0.25 eV (14% of their mean), and the worst by 2.5 eV, which can reverse the change on switching. So such a difference may come from the face that was found, and not from the film or electrode."], "members": [{"member": "HfO₂", "note": "Its cell has 79 Å², with an electrode strained by up to 6%.", "HSE06's edges on r²SCAN+rVV10's line-up": 3.3}, {"member": "Hf₀.₅Zr₀.₅O₂", "note": "Its cell has 79 Å², with an electrode strained by up to 6%.", "HSE06's edges on r²SCAN+rVV10's line-up": 2.94}, {"member": "ZrO₂", "note": "Its cell has 80 Å², with an electrode strained by up to 5%.", "HSE06's edges on r²SCAN+rVV10's line-up": 2.76}]}, {"quantity": "the electron barrier at the top electrode, with the polarisation pointing towards it, in eV", "methods_and_checks": ["Each is a shorted, periodic stack at 0 K, relaxed in r²SCAN+rVV10 in VASP from one domain, with interfaces that the learned potential PET-MAD proposed. The other methods are single points on that structure. The electrodes are strained onto the film, by amounts and in cells that can differ between members. An alloy is one ordered arrangement. A stack with an electrode of pure Fe, Co or Ni has collinear spin, and any other has no spin, even if it's magnetic. A barrier is the distance from the Fermi level to the film's band edge, extrapolated to its outermost cations along the straight line of the electrostatic potential at its middle's atoms, whose slope is the field. In a polar (001) fluorite that line is fitted with a tail from each face, which falls to 31% a plane, so its field is the one that the middle would have without the faces' distortions. These ideal interfaces miss our marks against measured ones, which are rough, oxidised and full of defects. Our 52 barriers with HSE06's edges are a mean of 0.6 eV (28%) off, counting three that we couldn't calculate as wholly wrong, and their changes between electrodes 0.47 eV (94%), with 71% of signs right. In GaN the Fermi level always came out too near the valence band, by up to 1.2 eV. In our own tests, HSE06 in the whole stack differed from its edges alone by a mean of 0.15 eV, and by up to 0.7 (25%). An electrode twice as thick moved two stacks' barriers by up to 0.07 eV (3%), and Quantum ESPRESSO matched VASP's PBEsol barriers to a mean of 0.01 eV (under 1%). Faces of nearly the same energy can have very different barriers, and the search can miss a lower one. Between HfO₂, Hf₀.₅Zr₀.₅O₂ and ZrO₂ on one electrode, beyond the usual shift between those films, 30% of the barriers differed by over 0.25 eV (14% of their mean), and the worst by 2.5 eV, which can reverse the change on switching. So such a difference may come from the face that was found, and not from the film or electrode."], "members": [{"member": "HfO₂", "note": "Its cell has 79 Å², with an electrode strained by up to 6%.", "r²SCAN+rVV10": 2.88, "PBEsol": 2.55, "LDA": 2.45, "RPBE": 2.68, "TASK": 3.43}, {"member": "Hf₀.₅Zr₀.₅O₂", "note": "Its cell has 79 Å², with an electrode strained by up to 6%.", "r²SCAN+rVV10": 2.52, "PBEsol": 2.21, "LDA": 2.14, "RPBE": 2.28, "TASK": 2.92}, {"member": "ZrO₂", "note": "Its cell has 80 Å², with an electrode strained by up to 5%.", "r²SCAN+rVV10": 2.35, "PBEsol": 2.05, "LDA": 2.0, "RPBE": 2.11, "TASK": 2.73}], "agreement": {"margin": 0.05, "all methods": {"on_each_member's_sign": {"agree": 3, "disagree": 0}, "on_each_pair's_order": {"agree": 3, "disagree": 0}}, "PBEsol against r²SCAN+rVV10": {"on_each_member's_sign": {"agree": 3, "disagree": 0}, "on_each_pair's_order": {"agree": 3, "disagree": 0}, "mean_difference": -0.313, "mean_absolute_difference_as_percent_of_the_mean_size": 12.1, "mean_absolute_difference_in_changes_between_members_as_percent_of_their_mean_size": 5.7}, "LDA against r²SCAN+rVV10": {"on_each_member's_sign": {"agree": 3, "disagree": 0}, "on_each_pair's_order": {"agree": 3, "disagree": 0}, "mean_difference": -0.387, "mean_absolute_difference_as_percent_of_the_mean_size": 15.0, "mean_absolute_difference_in_changes_between_members_as_percent_of_their_mean_size": 15.1}, "RPBE against r²SCAN+rVV10": {"on_each_member's_sign": {"agree": 3, "disagree": 0}, "on_each_pair's_order": {"agree": 3, "disagree": 0}, "mean_difference": -0.227, "mean_absolute_difference_as_percent_of_the_mean_size": 8.8, "mean_absolute_difference_in_changes_between_members_as_percent_of_their_mean_size": 7.5}, "TASK against r²SCAN+rVV10": {"on_each_member's_sign": {"agree": 3, "disagree": 0}, "on_each_pair's_order": {"agree": 3, "disagree": 0}, "mean_difference": 0.443, "mean_absolute_difference_as_percent_of_the_mean_size": 17.2, "mean_absolute_difference_in_changes_between_members_as_percent_of_their_mean_size": 32.1}}}, {"quantity": "the electron barrier at the top electrode, with the polarisation pointing away from it, with HSE06's band edges, in eV", "methods_and_checks": ["Each is a shorted, periodic stack at 0 K, relaxed in r²SCAN+rVV10 in VASP from one domain, with interfaces that the learned potential PET-MAD proposed. The other methods are single points on that structure. The electrodes are strained onto the film, by amounts and in cells that can differ between members. An alloy is one ordered arrangement. A stack with an electrode of pure Fe, Co or Ni has collinear spin, and any other has no spin, even if it's magnetic. A barrier is the distance from the Fermi level to the film's band edge, extrapolated to its outermost cations along the straight line of the electrostatic potential at its middle's atoms, whose slope is the field. In a polar (001) fluorite that line is fitted with a tail from each face, which falls to 31% a plane, so its field is the one that the middle would have without the faces' distortions. The values with HSE06's edges are r²SCAN+rVV10's, moved by HSE06's shift of the edge in the film's bulk, so for one bulk their changes are r²SCAN+rVV10's own. These ideal interfaces miss our marks against measured ones, which are rough, oxidised and full of defects. Our 52 barriers with HSE06's edges are a mean of 0.6 eV (28%) off, counting three that we couldn't calculate as wholly wrong, and their changes between electrodes 0.47 eV (94%), with 71% of signs right. In GaN the Fermi level always came out too near the valence band, by up to 1.2 eV. In our own tests, HSE06 in the whole stack differed from its edges alone by a mean of 0.15 eV, and by up to 0.7 (25%). An electrode twice as thick moved two stacks' barriers by up to 0.07 eV (3%), and Quantum ESPRESSO matched VASP's PBEsol barriers to a mean of 0.01 eV (under 1%). Faces of nearly the same energy can have very different barriers, and the search can miss a lower one. Between HfO₂, Hf₀.₅Zr₀.₅O₂ and ZrO₂ on one electrode, beyond the usual shift between those films, 30% of the barriers differed by over 0.25 eV (14% of their mean), and the worst by 2.5 eV, which can reverse the change on switching. So such a difference may come from the face that was found, and not from the film or electrode."], "members": [{"member": "HfO₂", "note": "Its cell has 79 Å², with an electrode strained by up to 6%.", "HSE06's edges on r²SCAN+rVV10's line-up": 2.81}, {"member": "Hf₀.₅Zr₀.₅O₂", "note": "Its cell has 79 Å², with an electrode strained by up to 6%.", "HSE06's edges on r²SCAN+rVV10's line-up": 2.46}, {"member": "ZrO₂", "note": "Its cell has 80 Å², with an electrode strained by up to 5%.", "HSE06's edges on r²SCAN+rVV10's line-up": 2.29}]}, {"quantity": "the electron barrier at the top electrode, with the polarisation pointing away from it, in eV", "methods_and_checks": ["Each is a shorted, periodic stack at 0 K, relaxed in r²SCAN+rVV10 in VASP from one domain, with interfaces that the learned potential PET-MAD proposed. The other methods are single points on that structure. The electrodes are strained onto the film, by amounts and in cells that can differ between members. An alloy is one ordered arrangement. A stack with an electrode of pure Fe, Co or Ni has collinear spin, and any other has no spin, even if it's magnetic. A barrier is the distance from the Fermi level to the film's band edge, extrapolated to its outermost cations along the straight line of the electrostatic potential at its middle's atoms, whose slope is the field. In a polar (001) fluorite that line is fitted with a tail from each face, which falls to 31% a plane, so its field is the one that the middle would have without the faces' distortions. These ideal interfaces miss our marks against measured ones, which are rough, oxidised and full of defects. Our 52 barriers with HSE06's edges are a mean of 0.6 eV (28%) off, counting three that we couldn't calculate as wholly wrong, and their changes between electrodes 0.47 eV (94%), with 71% of signs right. In GaN the Fermi level always came out too near the valence band, by up to 1.2 eV. In our own tests, HSE06 in the whole stack differed from its edges alone by a mean of 0.15 eV, and by up to 0.7 (25%). An electrode twice as thick moved two stacks' barriers by up to 0.07 eV (3%), and Quantum ESPRESSO matched VASP's PBEsol barriers to a mean of 0.01 eV (under 1%). Faces of nearly the same energy can have very different barriers, and the search can miss a lower one. Between HfO₂, Hf₀.₅Zr₀.₅O₂ and ZrO₂ on one electrode, beyond the usual shift between those films, 30% of the barriers differed by over 0.25 eV (14% of their mean), and the worst by 2.5 eV, which can reverse the change on switching. So such a difference may come from the face that was found, and not from the film or electrode."], "members": [{"member": "HfO₂", "note": "Its cell has 79 Å², with an electrode strained by up to 6%.", "r²SCAN+rVV10": 2.38, "PBEsol": 2.08, "LDA": 1.99, "RPBE": 2.21, "TASK": 2.87}, {"member": "Hf₀.₅Zr₀.₅O₂", "note": "Its cell has 79 Å², with an electrode strained by up to 6%.", "r²SCAN+rVV10": 2.04, "PBEsol": 1.76, "LDA": 1.7, "RPBE": 1.82, "TASK": 2.38}, {"member": "ZrO₂", "note": "Its cell has 80 Å², with an electrode strained by up to 5%.", "r²SCAN+rVV10": 1.88, "PBEsol": 1.61, "LDA": 1.57, "RPBE": 1.66, "TASK": 2.2}], "agreement": {"margin": 0.05, "all methods": {"on_each_member's_sign": {"agree": 3, "disagree": 0}, "on_each_pair's_order": {"agree": 3, "disagree": 0}}, "PBEsol against r²SCAN+rVV10": {"on_each_member's_sign": {"agree": 3, "disagree": 0}, "on_each_pair's_order": {"agree": 3, "disagree": 0}, "mean_difference": -0.283, "mean_absolute_difference_as_percent_of_the_mean_size": 13.5, "mean_absolute_difference_in_changes_between_members_as_percent_of_their_mean_size": 6.0}, "LDA against r²SCAN+rVV10": {"on_each_member's_sign": {"agree": 3, "disagree": 0}, "on_each_pair's_order": {"agree": 3, "disagree": 0}, "mean_difference": -0.347, "mean_absolute_difference_as_percent_of_the_mean_size": 16.5, "mean_absolute_difference_in_changes_between_members_as_percent_of_their_mean_size": 16.0}, "RPBE against r²SCAN+rVV10": {"on_each_member's_sign": {"agree": 3, "disagree": 0}, "on_each_pair's_order": {"agree": 3, "disagree": 0}, "mean_difference": -0.203, "mean_absolute_difference_as_percent_of_the_mean_size": 9.7, "mean_absolute_difference_in_changes_between_members_as_percent_of_their_mean_size": 10.0}, "TASK against r²SCAN+rVV10": {"on_each_member's_sign": {"agree": 3, "disagree": 0}, "on_each_pair's_order": {"agree": 3, "disagree": 0}, "mean_difference": 0.383, "mean_absolute_difference_as_percent_of_the_mean_size": 18.3, "mean_absolute_difference_in_changes_between_members_as_percent_of_their_mean_size": 34.0}}}, {"quantity": "the upward polarisation in the film's middle, as a share of the bulk's at the same strain, after relaxing from the upward state", "methods_and_checks": ["Each is a shorted, periodic stack at 0 K, relaxed in r²SCAN+rVV10 in VASP from one domain, with interfaces that the learned potential PET-MAD proposed. The other methods are single points on that structure. The electrodes are strained onto the film, by amounts and in cells that can differ between members. An alloy is one ordered arrangement. A stack with an electrode of pure Fe, Co or Ni has collinear spin, and any other has no spin, even if it's magnetic. The barriers' changes on switching also miss our mark. Eight are a mean of 0.7 eV (130%) from measured ones, which is worse than guessing no change. SrRuO₃'s screening length on BaTiO₃ is 2.1 and 3.4 times two measured ones. An electrode twice as thick moved two stacks' changes by 0.05 eV (14 and 10%). Faces of nearly the same energy can have very different barriers, and the search can miss a lower one. Between HfO₂, Hf₀.₅Zr₀.₅O₂ and ZrO₂ on one electrode, beyond the usual shift between those films, 30% of the barriers differed by over 0.25 eV (14% of their mean), and the worst by 2.5 eV, which can reverse the change on switching. So such a difference may come from the face that was found, and not from the film or electrode."], "members": [{"member": "HfO₂", "note": "Its cell has 79 Å², with an electrode strained by up to 6%.", "r²SCAN+rVV10": 1.07}, {"member": "Hf₀.₅Zr₀.₅O₂", "note": "Its cell has 79 Å², with an electrode strained by up to 6%.", "r²SCAN+rVV10": 1.07}, {"member": "ZrO₂", "note": "Its cell has 80 Å², with an electrode strained by up to 5%.", "r²SCAN+rVV10": 1.09}]}, {"quantity": "the top electrode's electron barrier with the polarisation pointing away from it, less that with it pointing towards it, in eV", "methods_and_checks": ["Each is a shorted, periodic stack at 0 K, relaxed in r²SCAN+rVV10 in VASP from one domain, with interfaces that the learned potential PET-MAD proposed. The other methods are single points on that structure. The electrodes are strained onto the film, by amounts and in cells that can differ between members. An alloy is one ordered arrangement. A stack with an electrode of pure Fe, Co or Ni has collinear spin, and any other has no spin, even if it's magnetic. A barrier is the distance from the Fermi level to the film's band edge, extrapolated to its outermost cations along the straight line of the electrostatic potential at its middle's atoms, whose slope is the field. In a polar (001) fluorite that line is fitted with a tail from each face, which falls to 31% a plane, so its field is the one that the middle would have without the faces' distortions. A cubic electrode on a perovskite starts from one registry in both polarities, and otherwise each polarity has its own lowest interfaces. A change in their bonding can outweigh the imperfect screening, and reverse the sign. The barriers' changes on switching also miss our mark. Eight are a mean of 0.7 eV (130%) from measured ones, which is worse than guessing no change. SrRuO₃'s screening length on BaTiO₃ is 2.1 and 3.4 times two measured ones. An electrode twice as thick moved two stacks' changes by 0.05 eV (14 and 10%). Faces of nearly the same energy can have very different barriers, and the search can miss a lower one. Between HfO₂, Hf₀.₅Zr₀.₅O₂ and ZrO₂ on one electrode, beyond the usual shift between those films, 30% of the barriers differed by over 0.25 eV (14% of their mean), and the worst by 2.5 eV, which can reverse the change on switching. So such a difference may come from the face that was found, and not from the film or electrode."], "members": [{"member": "HfO₂", "note": "Its cell has 79 Å², with an electrode strained by up to 6%.", "r²SCAN+rVV10": -0.5, "PBEsol": -0.46, "LDA": -0.46, "RPBE": -0.47, "TASK": -0.56}, {"member": "Hf₀.₅Zr₀.₅O₂", "note": "Its cell has 79 Å², with an electrode strained by up to 6%.", "r²SCAN+rVV10": -0.48, "PBEsol": -0.45, "LDA": -0.44, "RPBE": -0.46, "TASK": -0.54}, {"member": "ZrO₂", "note": "Its cell has 80 Å², with an electrode strained by up to 5%.", "r²SCAN+rVV10": -0.47, "PBEsol": -0.44, "LDA": -0.43, "RPBE": -0.45, "TASK": -0.53}], "agreement": {"margin": 0.05, "all methods": {"on_each_member's_sign": {"agree": 3, "disagree": 0}, "on_each_pair's_order": {"agree": 0, "disagree": 0, "too_close_to_tell": 3}}, "PBEsol against r²SCAN+rVV10": {"on_each_member's_sign": {"agree": 3, "disagree": 0}, "on_each_pair's_order": {"agree": 0, "disagree": 0, "too_close_to_tell": 3}, "mean_difference": 0.0333, "mean_absolute_difference_as_percent_of_the_mean_size": 6.9, "mean_absolute_difference_in_changes_between_members_as_percent_of_their_mean_size": null}, "LDA against r²SCAN+rVV10": {"on_each_member's_sign": {"agree": 3, "disagree": 0}, "on_each_pair's_order": {"agree": 0, "disagree": 0, "too_close_to_tell": 3}, "mean_difference": 0.04, "mean_absolute_difference_as_percent_of_the_mean_size": 8.3, "mean_absolute_difference_in_changes_between_members_as_percent_of_their_mean_size": null}, "RPBE against r²SCAN+rVV10": {"on_each_member's_sign": {"agree": 3, "disagree": 0}, "on_each_pair's_order": {"agree": 0, "disagree": 0, "too_close_to_tell": 3}, "mean_difference": 0.0233, "mean_absolute_difference_as_percent_of_the_mean_size": 4.8, "mean_absolute_difference_in_changes_between_members_as_percent_of_their_mean_size": null}, "TASK against r²SCAN+rVV10": {"on_each_member's_sign": {"agree": 3, "disagree": 0}, "on_each_pair's_order": {"agree": 0, "disagree": 0, "too_close_to_tell": 3}, "mean_difference": -0.06, "mean_absolute_difference_as_percent_of_the_mean_size": 12.4, "mean_absolute_difference_in_changes_between_members_as_percent_of_their_mean_size": null}}}, {"quantity": "the top electrode's effective screening length, in Å", "methods_and_checks": ["Each is a shorted, periodic stack at 0 K, relaxed in r²SCAN+rVV10 in VASP from one domain, with interfaces that the learned potential PET-MAD proposed. The other methods are single points on that structure. The electrodes are strained onto the film, by amounts and in cells that can differ between members. An alloy is one ordered arrangement. A stack with an electrode of pure Fe, Co or Ni has collinear spin, and any other has no spin, even if it's magnetic. A barrier is the distance from the Fermi level to the film's band edge, extrapolated to its outermost cations along the straight line of the electrostatic potential at its middle's atoms, whose slope is the field. In a polar (001) fluorite that line is fitted with a tail from each face, which falls to 31% a plane, so its field is the one that the middle would have without the faces' distortions. The effective screening length is ε₀ times the barrier's change on switching, over the displacement field's. A cubic electrode on a perovskite starts from one registry in both polarities, and otherwise each polarity has its own lowest interfaces. A change in their bonding can outweigh the imperfect screening, and reverse the sign. The barriers' changes on switching also miss our mark. Eight are a mean of 0.7 eV (130%) from measured ones, which is worse than guessing no change. SrRuO₃'s screening length on BaTiO₃ is 2.1 and 3.4 times two measured ones. An electrode twice as thick moved two stacks' changes by 0.05 eV (14 and 10%). Faces of nearly the same energy can have very different barriers, and the search can miss a lower one. Between HfO₂, Hf₀.₅Zr₀.₅O₂ and ZrO₂ on one electrode, beyond the usual shift between those films, 30% of the barriers differed by over 0.25 eV (14% of their mean), and the worst by 2.5 eV, which can reverse the change on switching. So such a difference may come from the face that was found, and not from the film or electrode."], "members": [{"member": "HfO₂", "note": "Its cell has 79 Å², with an electrode strained by up to 6%.", "r²SCAN+rVV10": -0.037}, {"member": "Hf₀.₅Zr₀.₅O₂", "note": "Its cell has 79 Å², with an electrode strained by up to 6%.", "r²SCAN+rVV10": -0.035}, {"member": "ZrO₂", "note": "Its cell has 80 Å², with an electrode strained by up to 5%.", "r²SCAN+rVV10": -0.034}]}, {"quantity": "the field along the polarisation, in MV/cm", "methods_and_checks": ["Each is a shorted, periodic stack at 0 K, relaxed in r²SCAN+rVV10 in VASP from one domain, with interfaces that the learned potential PET-MAD proposed. The other methods are single points on that structure. The electrodes are strained onto the film, by amounts and in cells that can differ between members. An alloy is one ordered arrangement. A stack with an electrode of pure Fe, Co or Ni has collinear spin, and any other has no spin, even if it's magnetic. A barrier is the distance from the Fermi level to the film's band edge, extrapolated to its outermost cations along the straight line of the electrostatic potential at its middle's atoms, whose slope is the field. In a polar (001) fluorite that line is fitted with a tail from each face, which falls to 31% a plane, so its field is the one that the middle would have without the faces' distortions. A cubic electrode on a perovskite starts from one registry in both polarities, and otherwise each polarity has its own lowest interfaces. A change in their bonding can outweigh the imperfect screening, and reverse the sign. The barriers' changes on switching also miss our mark. Eight are a mean of 0.7 eV (130%) from measured ones, which is worse than guessing no change. SrRuO₃'s screening length on BaTiO₃ is 2.1 and 3.4 times two measured ones. An electrode twice as thick moved two stacks' changes by 0.05 eV (14 and 10%). Faces of nearly the same energy can have very different barriers, and the search can miss a lower one. Between HfO₂, Hf₀.₅Zr₀.₅O₂ and ZrO₂ on one electrode, beyond the usual shift between those films, 30% of the barriers differed by over 0.25 eV (14% of their mean), and the worst by 2.5 eV, which can reverse the change on switching. So such a difference may come from the face that was found, and not from the film or electrode."], "members": [{"member": "HfO₂", "note": "Its cell has 79 Å², with an electrode strained by up to 6%.", "r²SCAN+rVV10": 2.84, "PBEsol": 2.66, "LDA": 2.62, "RPBE": 2.72, "TASK": 3.18}, {"member": "Hf₀.₅Zr₀.₅O₂", "note": "Its cell has 79 Å², with an electrode strained by up to 6%.", "r²SCAN+rVV10": 2.71, "PBEsol": 2.57, "LDA": 2.53, "RPBE": 2.64, "TASK": 3.08}, {"member": "ZrO₂", "note": "Its cell has 80 Å², with an electrode strained by up to 5%.", "r²SCAN+rVV10": 2.67, "PBEsol": 2.51, "LDA": 2.46, "RPBE": 2.57, "TASK": 3.0}], "agreement": {"margin": 0.3, "all methods": {"on_each_member's_sign": {"agree": 3, "disagree": 0}, "on_each_pair's_order": {"agree": 0, "disagree": 0, "too_close_to_tell": 3}}, "PBEsol against r²SCAN+rVV10": {"on_each_member's_sign": {"agree": 3, "disagree": 0}, "on_each_pair's_order": {"agree": 0, "disagree": 0, "too_close_to_tell": 3}, "mean_difference": -0.16, "mean_absolute_difference_as_percent_of_the_mean_size": 5.8, "mean_absolute_difference_in_changes_between_members_as_percent_of_their_mean_size": null}, "LDA against r²SCAN+rVV10": {"on_each_member's_sign": {"agree": 3, "disagree": 0}, "on_each_pair's_order": {"agree": 0, "disagree": 0, "too_close_to_tell": 3}, "mean_difference": -0.203, "mean_absolute_difference_as_percent_of_the_mean_size": 7.4, "mean_absolute_difference_in_changes_between_members_as_percent_of_their_mean_size": null}, "RPBE against r²SCAN+rVV10": {"on_each_member's_sign": {"agree": 3, "disagree": 0}, "on_each_pair's_order": {"agree": 0, "disagree": 0, "too_close_to_tell": 3}, "mean_difference": -0.0967, "mean_absolute_difference_as_percent_of_the_mean_size": 3.5, "mean_absolute_difference_in_changes_between_members_as_percent_of_their_mean_size": null}, "TASK against r²SCAN+rVV10": {"on_each_member's_sign": {"agree": 3, "disagree": 0}, "on_each_pair's_order": {"agree": 0, "disagree": 0, "too_close_to_tell": 3}, "mean_difference": 0.347, "mean_absolute_difference_as_percent_of_the_mean_size": 12.7, "mean_absolute_difference_in_changes_between_members_as_percent_of_their_mean_size": null}}}]}